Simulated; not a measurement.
{"formula": "Li6NiBr8", "space_group": "Fm-3m", "property": "relaxed structure and formation energy", "method": {"name": "r²SCAN+U (U = 2.4 eV on Ni)", "program": "dft", "known_error": "On oxides and halides with a U in our tests, it missed measured formation enthalpies by 0.03 eV per atom and volumes by 1% on average. Its competing phases and elements may have used any of our builds. Put on one zero, their energies agreed within 0.13 meV per atom in nine of ten, but about one magnetic run in fifty ended in another state."}, "notes": ["A learned potential took the relaxation's first steps, and DFT finished it. No distortion of lower symmetry was looked for, except any that an order of spins or orbitals brings, so the crystal may be unstable against one.", "The hull is built from a list of measured and predicted phases of these elements, in the same method. Most of those were relaxed by a learned potential and then loosely by DFT, which in a few left the potential's cell as it was.", "The energies of the metals with a U, and of O₂, F₂ and Cl₂, each have a shift that is fitted to measured formation enthalpies.", "A label such as Br1 counts that element's sites, in the structure's order.", "The formation energy is relative to bcc Li, Ni's fitted energy and solid Br₂.", "Our list of phases has no other structure of this formula, so none was compared.", "Its gap is called direct or indirect in the zone of the magnetic cell, which is twice as large as the crystal's primitive cell and folds its bands.", "In our tests on five chlorides and bromides, the gap in r²SCAN with a U was up to 1.5 eV too narrow.", "r²SCAN+U can choose the wrong magnetic order, or give one to a crystal that really has none."], "structure": {"cell": {"a": 10.906}, "sites": [["Li", "24d", 0, 0.25, 0.25], ["Ni", "4a", 0, 0, 0], ["Br", "8c", 0.25, 0.25, 0.25], ["Br", "24e", 0.2374, 0, 0]], "relaxed_in": "r²SCAN+U (U = 2.4 eV on Ni)", "before_relaxation": {"source": "a calculated one, made by putting other elements into a structure from the Materials Project or the Crystallography Open Database and relaxing it with the learned potential PET-OMat", "space_group": "Fm-3m", "cell": {"a": 10.949}, "sites": [["Li", "24d", 0, 0.25, 0.25], ["Ni", "4a", 0, 0, 0], ["Br", "8c", 0.25, 0.25, 0.25], ["Br", "24e", 0.2361, 0, 0]]}}, "values": {"formation_energy_eV_per_atom": -1.522, "energy_above_hull_meV_per_atom": 8, "band_gap_eV": 2.79, "gap_is_direct": false, "least_direct_gap_eV": 2.87, "density_g_per_cm3": 3.79, "volume_Å3_per_atom": 21.62, "magnetic_order": "antiferromagnetic", "kind_of_order_is_decided_in_this_method": true, "net_moment_μB_per_formula_unit": 0.0, "dimensions_of_bonding": 3, "is_polar": false, "nearest_neighbours_Å": {"Ni–Br": 2.59, "Li–Br": 2.73}, "neighbours": {"Li": "6 Br at 2.73 Å [LiBr₆ octahedron, angles 84 to 96°]", "Ni": "6 Br at 2.59 Å [NiBr₆ octahedron]", "Br1": "6 Li at 2.73 Å", "Br2": "1 Ni at 2.59 Å and 4 Li at 2.73 Å"}, "shortest_distances_of_other_pairs_Å": {"Li–Li": 3.86, "Li–Ni": 3.86}, "lowest_mixture_of_other_formulas": [{"formula": "LiBr", "space_group": "P6_3mc", "share_of_atoms": 0.8, "formation_energy_eV_per_atom": -1.743, "structure_is_from": "the Materials Project"}, {"formula": "NiBr2", "space_group": "R-3m", "share_of_atoms": 0.2, "formation_energy_eV_per_atom": -0.68, "structure_is_from": "the Materials Project"}], "energy_above_that_mixture_meV_per_atom": 8}, "notes_on_the_results": {"notes": ["Through its 6 Br, Li shares edges with 8 Li and 2 Ni, and corners with 6 Li (Li–Br–Li 174 to 180°). Through its 6 Br, Ni shares edges with 12 Li.", "The LiBr in the mixture lies 7 meV per atom below its usual form, which is in space group Fm-3m (COD 9008664).", "Occupations of the d shells' natural orbitals, out of 1 for each spin, with U = 2.4 eV on Ni: Ni, majority 1.00 × 5 and minority 1.00 × 3, 0.19 × 2."]}, "run_times": {"relaxation_and_ground_state": ["The learned potential PET-OMat, first guess at the structure, which DFT may not use (15 atoms): 7 s on 4 vCPUs (AMD EPYC).", "r²SCAN+U single point, 8 runs: from 5 s (15 atoms, 3×3×3 k-mesh, spin-polarised) to 21 s (30 atoms, 16 k-points, spin-polarised, light settings) on 4 vCPUs, summing to 83 s.", "r²SCAN+U single point (30 atoms, 64 k-points, spin-polarised): 10 s on 16 vCPUs (AMD EPYC).", "r²SCAN+U relaxation (15 atoms, 3×3×3 k-mesh, spin-polarised, 5 steps): 19 s on 4 vCPUs (Intel Xeon).", "r²SCAN+U single point with band energies, 2 runs (30 atoms, 64 k-points, spin-polarised): 16 s (bands at 29 k-points) and 16 s (bands at 21 k-points) on 16 vCPUs (AMD EPYC).", "Together these used 18 vCPU-minutes."]}}